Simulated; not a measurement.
{"formula": "AlP", "space_group": "F-43m", "property": "the gap and the moments in HISS, a hybrid with two range separations", "method": {"name": "a middle-range hybrid, starting from the crystal as relaxed in r²SCAN", "program": "dft", "run_in": "HISS", "in_general": "HISS has exact exchange only at middle range (Lucero et al., 2012). Spin–orbit coupling and zero-point motion are left out. Allowing for those, in our tests it usually beat HSE06 in main-group semiconductors above 1.5 eV (tetrahedral ones mostly within 0.3), copper and silver halides, and wide-gap ionic crystals, though there it stays too narrow. Narrower gaps were too wide, and transition-metal oxides' by up to 3 eV. The DFT code gives the levels and the moments, and our own scripts find the band edges among them.", "caveats": ["The authors of HISS fitted its three parameters partly to the band gaps of a small set of solids, and this crystal may have been among them."]}, "notes": ["The DFT code calculated the crystal as relaxed in r²SCAN, with no atom moved, in HISS, which has exact exchange only at middle range, on PBE: at most 36%, where two electrons are 0.8 Å apart, and none where they meet or are far apart."], "values": {"band_gap_by_HISS_in_eV": 2.63, "excess_of_the_least_direct_gap_over_the_band_gap_by_HISS_in_eV": 2.09}, "structure": {"cell": {"a": 5.479}, "sites": [["Al", "4a", 0, 0, 0], ["P", "4c", 0.25, 0.25, 0.25]], "relaxed_in": "r²SCAN", "starting_structure": "a measured one from the Crystallography Open Database"}, "notes_on_the_results": {"notes": ["Band gap (HISS): 2.63 eV, indirect, from Γ to X. The least direct gap is 4.72 eV, at Γ. r²SCAN's own gap is 1.93 eV, and its least direct gap is 3.90 eV."]}, "run_times": {"this_calculation": ["HISS single point with band energies (2 atoms, 6×6×6 k-mesh, bands at 2 k-points): 14 s on 16 vCPUs (Intel Xeon)."]}}